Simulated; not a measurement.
{"material": "amorphous Zn₆₃Ga₃₇ oxide", "nominal_atomic_percent": {"Ga": 16.93, "O": 54.23, "Zn": 28.83}, "how_its_cells_were_made": "The learned potential PET-MAD-S 1.6 cooled 6 melts of about 99 atoms (starting temperature 2800 to 3400 K) at 62 to 74 K/ps, with its pressure corrected to DFT's, to 45% of their starting temperature, and then to 300 K in a few ps. VASP, in r²SCAN+rVV10 without spin, then relaxed each glass's atoms and volume at 0 K. Springs kept the hot anions from pairing. So fast a quench leaves more disorder than a real glass has, and the composition may really crystallise or unmix.", "cell": "Number 3 of 6. One cell's values scatter about the glass's.", "atoms_in_the_cell": {"Ga": 16, "O": 52, "Zn": 28}, "structure": {"method": "A learned potential's quench, last relaxed in r²SCAN+rVV10 by our DFT code.", "cubic_cell_side_angstrom": 10.558, "positions_angstrom": {"Ga": [[7.69, 3.81, 7.26], [2.23, 4.21, 10.31], [5.95, 1.08, 6.43], [6.69, 2.01, 1.95], [1.62, 7.34, 6.34], [4.27, 7.69, 8.45], [10.0, 3.96, 9.54], [5.0, 8.77, 5.79], [6.96, 4.06, 10.28], [4.45, 4.34, 8.05], [8.9, 0.3, 3.51], [0.98, 2.16, 2.96], [0.84, 10.3, 1.48], [1.92, 9.69, 4.2], [3.47, 1.31, 8.84], [8.79, 0.9, 8.07]], "O": [[7.58, 3.43, 2.62], [1.8, 0.73, 8.66], [8.41, 7.51, 9.22], [3.45, 7.48, 6.57], [7.37, 0.41, 2.49], [3.88, 5.88, 8.83], [6.33, 4.26, 8.5], [0.15, 9.91, 10.38], [10.25, 3.54, 3.35], [1.65, 8.99, 2.46], [5.6, 7.35, 4.76], [5.08, 4.85, 3.67], [1.48, 0.9, 4.37], [5.01, 1.81, 2.61], [8.12, 8.25, 1.25], [1.94, 1.27, 1.49], [8.39, 7.55, 6.45], [2.24, 3.48, 3.67], [1.32, 2.68, 6.47], [3.73, 9.5, 4.55], [0.04, 6.19, 2.52], [4.31, 0.6, 10.4], [8.69, 4.63, 0.1], [1.03, 4.97, 8.95], [8.07, 6.09, 3.34], [3.66, 3.88, 0.9], [2.38, 6.14, 0.51], [4.74, 1.93, 5.31], [4.15, 4.38, 6.26], [5.56, 8.6, 7.54], [9.98, 10.41, 7.14], [3.33, 3.17, 8.95], [9.02, 1.44, 4.93], [7.73, 10.26, 9.06], [6.19, 10.2, 5.35], [9.06, 9.1, 3.94], [9.26, 4.61, 7.81], [9.61, 2.15, 9.1], [2.99, 6.48, 3.47], [5.03, 0.95, 7.97], [10.18, 0.85, 2.31], [0.97, 5.73, 5.78], [6.17, 5.43, 0.69], [5.27, 7.76, 10.17], [4.87, 9.21, 2.07], [6.66, 2.31, 0.12], [7.37, 4.32, 5.54], [7.47, 1.94, 7.19], [0.65, 7.64, 7.96], [0.96, 8.73, 5.39], [0.69, 3.31, 0.3], [2.85, 8.58, 9.34]], "Zn": [[7.4, 8.53, 7.9], [9.46, 6.6, 7.84], [3.49, 4.56, 2.68], [4.27, 7.88, 3.23], [6.59, 5.18, 2.61], [6.15, 0.77, 9.58], [4.92, 0.39, 3.84], [4.11, 9.25, 0.25], [0.86, 5.01, 4.0], [9.35, 4.68, 1.99], [1.68, 7.05, 2.08], [3.74, 1.92, 1.21], [0.21, 1.26, 5.91], [9.22, 7.55, 2.81], [4.11, 6.0, 5.17], [2.9, 2.72, 5.4], [8.96, 9.12, 10.27], [7.43, 6.59, 5.06], [7.1, 7.05, 0.01], [1.75, 6.84, 9.38], [8.57, 3.22, 4.33], [4.35, 6.02, 0.25], [9.58, 8.99, 5.79], [0.87, 4.34, 7.1], [1.12, 9.51, 8.58], [5.6, 3.61, 4.97], [0.68, 1.51, 10.03], [6.73, 9.23, 2.01]]}}, "density": {"method": "The volume that VASP's r²SCAN+rVV10 gave after the learned potential's quench.", "known_error": "It was 4% from the measured density (root mean square) in 45 oxide glasses and dense films.", "g_per_cm3": 5.33}, "thermal_conductivity": {"method": "Calculated by the harmonic theory of Allen and Feldman, in r²SCAN+rVV10 without spin, by our plane-wave PAW DFT code. That relaxed the cell's atoms again at its volume, to 0.003 eV/Å, and found its force constants by perturbation theory, at 500 eV and Γ. They were interpolated to 4×4×4 wavevectors, with the long-ranged forces of the Born charges. A mode's diffusivity sums its couplings to the others by the heat flux, and we gave that sum's delta function a Gaussian's standard deviation of 1 meV, which is four spacings of the lower half of the modes. The modes have Bose–Einstein statistics, and the structure is frozen at every temperature. Anharmonicity, the long free paths of sound waves, any electrons' heat and a film's interfaces are left out.", "known_error": "It usually reads low, and it failed its check on films. For about 55 bulk oxide glasses at room temperature, it gave a median 0.8 of the measured value, and 0.65 to 1.1 for eight in ten. About a quarter of those were measured as diffusivities, which we multiplied by our own heat capacities. For 19 oxide and nitride films the median was 0.8 too, but that range was 0.5 to 1.6, and it predicted the changes between one laboratory's films no better than assuming none. In–Zn and In–Ga–Zn oxides read 0.45 to 0.75, and no oxide of Hf or Zr could be checked. Other temperatures are nearly unchecked, and the cold values can be much lower still, as Si₃N₄'s was at 100 K.", "at_300_k_w_per_m_k": 0.778, "along_x_y_and_z_at_300_k_w_per_m_k": [0.757, 0.807, 0.769], "by_temperature_w_per_m_k": {"100 K": 0.469, "150 K": 0.598, "200 K": 0.682, "250 K": 0.739, "300 K": 0.778, "400 K": 0.825, "500 K": 0.85, "600 K": 0.865}}, "dielectric_response": {"method": "Perturbation theory in r²SCAN+rVV10 by our DFT code, on a shifted 2×2×2 mesh, with the ions' part from the harmonic modes at Γ. One soft mode can dominate that part in a cell.", "known_error": "These weren't themselves checked against measurements. In 356 oxide cells both constants were a median 2% above those of a method in VASP, whose static constant erred by about 25% against measured oxides. That one was 1.6 to 1.8 times too high for five of nine films with much La or Zr, and only 0.4 to 0.6 of the four highest measured constants, those of Nb₂O₅, SrTa₂O₆, LaLuO₃ and a bismuth borate.", "electronic_dielectric_constant": 3.88, "static_dielectric_constant": 12.0, "mean_born_charges_e": {"Ga": 2.84, "O": -2.0, "Zn": 2.09}}, "run_times": ["r²SCAN+rVV10 relaxation, perturbation theory with a field and Allen–Feldman sums in our DFT code (96 atoms): 505 s on 16 vCPUs (AMD EPYC)."]}